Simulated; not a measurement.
{"formula": "Tl3Cd2MnCl9", "space_group": "P-3m1", "property": "band gap", "method": {"name": "HSE06, without phonons or spin–orbit coupling, but for the values that name the coupling", "program": "dft", "known_error": "In our tests on 44 magnetic insulators of 3d metals, HSE06 missed the measured gap, mostly an edge of absorption, by 0.7 eV on average, and was usually too wide."}, "notes": ["Whether the gap is direct is judged in the zone of the magnetic cell, which is twice as large as the crystal's primitive cell and folds its bands.", "Excitations within a partly filled d shell can absorb light far below this gap.", "That is with the moments along c, and is only an estimate, since a magnet's band edges may be other states in the two methods.", "The remaining notes are on the crystal's structure and ground state.", "r²SCAN+U+rVV10 can choose the wrong magnetic order, or give one to a crystal that really has none."], "structure": {"cell": {"a": 7.204, "c": 8.822}, "sites": [["Tl", "1a", 0, 0, 0], ["Tl", "2d", "1/3", "2/3", 0.3296], ["Cd", "2d", "1/3", "2/3", 0.8276], ["Mn", "1b", 0, 0, 0.5], ["Cl", "3e", 0.5, 0, 0], ["Cl", "6i", 0.1633, 0.8367, 0.6628]], "relaxed_in": "r²SCAN+U+rVV10 (U = 1.7 eV on Mn)", "starting_structure": "a calculated one from the Alexandria database"}, "values": {"band_gap_eV": 3.17, "gap_type": "indirect", "least_direct_gap_eV": 3.48, "band_gap_with_spin_orbit_eV": 3.17, "sizes_of_the_largest_moments_within_atomic_spheres_μB": {"Mn": 4.45}}, "ground_state": {"method": "r²SCAN+U+rVV10", "program": "dft", "energy_above_hull_meV_per_atom": 43, "band_gap_eV": 2.48, "band_gap_with_spin_orbit_eV": 2.48, "magnetic_order": "antiferromagnetic"}, "notes_on_the_results": {"notes": ["Spin–orbit coupling doesn't change the gap in r²SCAN+U+rVV10 on this structure, and so is taken not to change HSE06's."]}, "run_times": {"this_property": ["HSE06 single point with band energies (30 atoms, 12 k-points, bands at 4 k-points, spin-polarised): 1.8 min on 32 vCPUs (Intel Xeon)."]}}